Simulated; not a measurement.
{"formula": "CsAu", "space_group": "Pm-3m", "property": "the gap in a hybrid that is tuned to an exact condition in this crystal", "method": {"name": "an optimally tuned hybrid, starting from the crystal as relaxed in r²SCAN", "program": "Our DFT code; Quantum ESPRESSO 7.5 and the patched development version 8.0dev_s227 for the tuning; Wannier90 4.0.3", "run_in": "an optimally tuned hybrid with spin–orbit coupling", "in_general": "It is a PBE-based variant of Wing et al.'s hybrid (arXiv:2012.03278). Exact exchange has a share 1/ε∞ at long range. At short range it is tuned until removing an electron from a valence Wannier function costs its level's depth. Elements beyond Ni bring spin–orbit coupling. On 16 simple solids' measured cells, ours missed measured gaps by 0.13 eV on average, 0.4 at worst, allowing for omitted zero-point motion. Quantum ESPRESSO gives the energies, Wannier90 the function, pydefect the images' term and our DFT code the bands. Our own scripts find the share and the function's level and spread, and take spin–orbit coupling and off-mesh edges from a simpler hybrid.", "caveats": ["With r²SCAN's permittivity in place of a hybrid's, this version's gaps lay 0.1 eV under the published method's on average in 16 solids, and 0.3 eV under at most."]}, "notes": ["The crystal as relaxed in r²SCAN was calculated, with no atom moved, in a hybrid based on PBE whose share of exact exchange changes smoothly with the distance between electrons, from one value to another, and is half-way at 1.3 Å. That distance, set by a range parameter of 0.2 per bohr, is held fixed. Quantum ESPRESSO and Wannier90 tuned the share, and our DFT code gave the bands.", "The share at short range was tuned on a Wannier function of the topmost isolated valence bands (6 per formula unit), the one whose mean level was highest in a first trial. Its centre is at Au, and its spread is 4.42 Å².", "None of the solids behind this hybrid's stated error has an element beyond Ba, so its error here may be larger."], "values": {"band_gap_by_the_optimally_tuned_hybrid_in_eV": 1.54, "excess_of_the_least_direct_gap_over_the_band_gap_by_the_optimally_tuned_hybrid_in_eV": 0.32, "tuned_share_of_exact_exchange_at_short_range_in_%": 42.3, "spread_of_the_Wannier_function_that_it's_tuned_on_in_Å²": 4.42}, "structure": {"cell": {"a": 4.274}, "sites": [["Cs", "1a", 0, 0, 0], ["Au", "1b", 0.5, 0.5, 0.5]], "relaxed_in": "r²SCAN", "starting_structure": "a measured one from the Crystallography Open Database"}, "notes_on_the_results": {"notes": ["At long range the share is 19.6%, the inverse of the electronic permittivity, which by perturbation theory in r²SCAN is 5.09.", "In exact theory, taking an electron out of the highest filled level costs just that level's depth. A solid's bands are too spread out to show whether a hybrid obeys this, so it is asked of the function. In a cell of 18 atoms, with 0.46 eV added for the hole's periodic images, taking the electron out cost 0.17 eV more than the depth at a share of 28%, and 0.01 eV more than the depth at a share of 41%. A straight line through those gives the tuned share, 42.3%. An error of a tenth in the images' term would move that by 3.9 points.", "Band gap in the tuned hybrid, with spin–orbit coupling: 1.54 eV, indirect, from R to X. The least direct gap is 1.86 eV, at R. Without the coupling the band gap is 1.56 eV."]}, "run_times": {"this_calculation": ["Our DFT code, r²SCAN DFPT permittivity and Born charges with their ground state (2 atoms, 256 k-points, 800-point k-mesh for the field's response in a reduced basis): 32 s on 4 vCPUs (AMD EPYC).", "pydefect, image-charge correction: 2 s on 4 vCPUs (AMD EPYC).", "Our DFT code, PBE-based global hybrid single point (2 atoms, 256 k-points): 6 s on 16 vCPUs (AMD EPYC).", "Our DFT code, range-separated hybrid single point (2 atoms, 256 k-points): 7 s on 16 vCPUs (AMD EPYC).", "Our DFT code, r²SCAN+SOC single point with band energies (2 atoms, 5×5×5 k-mesh, with a search for the band edges over many further k-points): 10 s on 4 vCPUs (AMD EPYC).", "Our DFT code, PBE-based global hybrid+SOC single point (2 atoms, 256 k-points): 23 s on 16 vCPUs (AMD EPYC)."]}}